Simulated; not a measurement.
{"formula": "Ca3LaFe4O12", "space_group": "Pm", "property": "magnetic ground state among collinear orders", "method": {"name": "r²SCAN+U (U = 2.5 eV on Fe)", "program": "dft", "known_error": "On oxides and halides with a U in our tests, it told rightly whether a magnet has a net moment or is an antiferromagnet in 158 of 184, missed measured ordered moments by 0.3 μB on average, and gave an order to 10 of 11 that really have none. Its competing phases and elements may have used any of our builds. Put on one zero, their energies agreed within 0.13 meV per atom in nine of ten, but about one magnetic run in fifty ended in another state."}, "notes": ["The moments are spins alone, and a site's is that within a sphere whose radius is about 0.4 of its atom's shortest bond.", "A label such as Fe1 counts that element's sites, in the structure's order."], "caution": "Some of these results are doubtful; see the notes after them.", "values": {"magnetic_order": "antiferromagnetic", "kind_of_order_is_decided_in_this_method": false, "net_moment_μB_per_formula_unit": 0.0, "site_moments_μB": {"Fe1": [3.7, -3.7], "Fe2": [3.41, -3.41], "O3": [0.03, -0.03], "O4": [0.07, -0.07], "O5": [0.08, -0.08], "O6": [0.07, -0.07], "O7": [0.09, -0.09], "O8": [0.08, -0.08]}, "list_of_orders": [{"order": "parallel spins", "energy_meV_per_magnetic_atom": 0}, {"order": "the ground state's order (spins opposed in all of the Fe1–Fe1 pairs at 3.74 Å, all of the Fe2–Fe2 pairs at 3.75 Å, none of the Fe1–Fe2 pairs at 3.82 Å, none of the Fe2–Fe2 pairs at 3.89 Å and none of the Fe1–Fe1 pairs at 5.38 Å)", "energy_meV_per_magnetic_atom": 5.9}, {"order": "spins opposed in none of the Fe1–Fe1 pairs at 3.74 Å, none of the Fe2–Fe2 pairs at 3.75 Å, half of the Fe1–Fe2 pairs at 3.82 Å, none of the Fe2–Fe2 pairs at 3.89 Å and all of the Fe1–Fe1 pairs at 5.38 Å", "energy_meV_per_magnetic_atom": 13.3}, {"order": "spins opposed in all of the Fe1–Fe1 pairs at 3.74 Å, all of the Fe2–Fe2 pairs at 3.75 Å, all of the Fe1–Fe2 pairs at 3.82 Å, all of the Fe2–Fe2 pairs at 3.89 Å and none of the Fe1–Fe1 pairs at 5.38 Å", "energy_meV_per_magnetic_atom": 271}]}, "structure": {"cell": {"a": 5.378, "b": 7.658, "c": 5.4, "beta": 90.1}, "sites": [["Ca", "1a", 0, 0, 0], ["Ca", "1a", 0.4845, 0, 0.4948], ["Ca", "1b", 0.506, 0.5, 0.4247], ["La", "1b", 0.9928, 0.5, 0.9355], ["Fe", "2c", 0.4959, 0.2434, 0.9608], ["Fe", "2c", 0.9943, 0.2437, 0.4616], ["O", "1a", 0.5665, 0, 0.9382], ["O", "1a", 0.915, 0, 0.4478], ["O", "1b", 0.0652, 0.5, 0.461], ["O", "1b", 0.4414, 0.5, 0.9752], ["O", "2c", 0.2041, 0.2148, 0.743], ["O", "2c", 0.2707, 0.2122, 0.2457], ["O", "2c", 0.7179, 0.2914, 0.674], ["O", "2c", 0.7793, 0.281, 0.1831]], "relaxed_in": "r²SCAN+U (U = 2.5 eV on Fe)", "starting_structure": "a guess, made by putting other elements into another crystal's structure, and relaxing or resizing it with learned potentials"}, "ground_state": {"method": "r²SCAN+U", "program": "dft", "energy_above_hull_meV_per_atom": 1}, "notes_on_the_results": {"notes": ["By their coarse meshes of k-points, the list's energies can be several meV off.", "The magnetic order is undecided, since the lowest states are too close to rank with confidence. One of them has a net moment of 17.0 μB per formula unit, and the values are for another. Spins are opposed in all of the Fe1–Fe1 pairs at 3.73 Å and in all of the Fe2–Fe2 pairs at 3.73 Å. The spins form (010) layers 3.7 to 3.9 Å apart, two up and two down. The pairs that O bridges at over 140° are Fe–O–Fe at 3.73 Å (154 to 156°), all opposed; and Fe–O–Fe at 3.81 Å (154 to 160°) and 3.93 Å (158 to 162°), all parallel.", "This is the lowest state found from 33 collinear starts. The list's distances and energies, per Fe, are from rougher runs with fewer k-points, on the structure relaxed from parallel spins. With the two compared states relaxed and with the full k-points, this state lies 3.8 meV per Fe below parallel spins. The list leaves out further states, from +15.8 up.", "The electrons with a U may settle in several states, and this is the lowest that a search found in this cell.", "The crystal comes out as a metal with its U, which suits insulators: a U favours moments, and an order of charges or orbitals that would open a gap can be missed."]}}